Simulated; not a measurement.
{"formula": "VCrRhIr", "space_group": "Pmmm", "property": "altermagnetism and spin splitting", "method": {"name": "r²SCAN", "program": "dft", "known_error": "Its classing of a given order agreed with a second analysis for all 137 antiferromagnets in our tests, so it is as sure as the calculated order and structure."}, "notes": ["The values leave out spin–orbit coupling.", "The remaining notes are on the crystal's structure and ground state.", "r²SCAN puts the magnetic metals Cr, Fe and Co too low in energy beside many of their compounds, so one that has been made can seem unstable, most of all where that element is among its competing phases.", "r²SCAN can give a metal moments that are too large, or that the real one lacks, and can choose the wrong order."], "values": {"is_altermagnet": false, "largest_spin_moment_within_a_sphere_μB": 2.65}, "structure": {"cell": {"a": 3.595, "b": 3.902, "c": 3.858}, "sites": [["V", "1a", 0, 0, 0], ["Cr", "1g", 0, 0.5, 0.5], ["Rh", "1f", 0.5, 0.5, 0], ["Ir", "1d", 0.5, 0, 0.5]], "relaxed_in": "r²SCAN", "starting_structure": "a calculated one from the Alexandria database"}, "ground_state": {"method": "r²SCAN", "program": "dft", "energy_above_hull_meV_per_atom": 39, "magnetic_order": "antiferromagnetic"}, "notes_on_the_results": {"notes": ["In the calculated order, spins are opposed in all of the Cr–Cr pairs at 3.59 Å and in all at 3.86 Å. The real crystal's pattern can be another.", "It isn't an altermagnet, since a translation takes one spin's atoms to the other's, which makes the two spins' bands the same at every k-point. None of the orders that were searched is one."]}}